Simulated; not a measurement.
{"series": "The residual resistivity of nitrides with S on sites of N, about 12 for each 100 of all the crystal's sites", "what_changes": "the host", "about": "These values are gathered from the members' own records, and the series may have further members that aren't given here. A pair of members is compared in the methods that have both. The methods disagree on it if two put it in opposite orders, each by more than any stated margin, and it's otherwise too close to tell if one is within that margin. Signs are counted likewise. A percentage is null where the mean size is within the margin. Agreement between methods doesn't show that they're right.", "quantities": [{"quantity": "the residual resistivity, in µΩ·cm", "methods_and_checks": ["The Kubo–Greenwood formula on plane-wave DFT in VASP, with our own extrapolation from an added scattering rate η to none, in three random supercells of about 200 sites, with their atoms at rest after relaxations by a learned potential and then PBEsol. The cells' scatter leaves a value unsure by several per cent or more, in all the methods alike, so close members' order is unsure. We didn't calculate whether a crystal would hold so much disorder. We compared about 680 of our results with about 3 defects for each 100 sites, in PBEsol, with the dilute limit by another method and program, which they needn't match exactly. In hosts with ample carriers, about 530 defects with no spin gave a median of 0.99 times that limit, with four fifths between 0.78 and 1.22 times, and all between 0.3 and 2.5. Another 70 weak scatterers, whose limit is under 5 µΩ·cm, gave 0.8 to 2.3 times, and 34 that were run with spin 0.2 to 1.9. In semimetals and other hosts with few carriers, 46 gave 0.1 to 3.3 times. That leaves out the cases that we call unresolved and ten whose guests lay in another place, and no larger amount was compared. The functionals share these errors, so their spread is no bound on them. This method narrowly passed its lab check on crystals. r²SCAN (or PBEsol, for three with moments) was off by a factor of 1.32 on average, where our limit for passing is 1.35, against the measured residual resistivities of 21 crystals with 2 to 26% of vacancies or solutes. It gave 0.6 to 1.3 times the measured value, but 3.5 times for one nitride whose perfect crystal is unstable. It put in the right order all ten pairs that differ only in amount, and whose measured values differ by over 20%. None had interstitials or exchanged atoms, and none was of NiAl, TiN, Ru, Mo, Rh or Ir."], "members": [{"member": "HfN (rock salt), with 12.0 for each 100 of all its sites, which is 24% of its N sites", "r²SCAN": 48.5, "PBEsol": 45.3, "LDA": 45.7}, {"member": "Ta2N (anti-CdI2 type), with 12.1 for each 100 of all its sites, which is 36% of its N sites", "r²SCAN": 69.5, "PBEsol": 68.2, "LDA": 68.1}, {"member": "TiN (rock salt), with 12.0 for each 100 of all its sites, which is 24% of its N sites", "r²SCAN": 91.5, "PBEsol": 88.0, "LDA": 88.5}, {"member": "ZrN (rock salt), with 12.0 for each 100 of all its sites, which is 24% of its N sites", "r²SCAN": 49.7, "PBEsol": 46.7, "LDA": 46.9}], "agreement": {"margin": 2.0, "all methods": {"on_each_member's_sign": {"agree": 4, "disagree": 0}, "on_each_pair's_order": {"agree": 5, "disagree": 0, "too_close_to_tell": 1}}, "PBEsol against r²SCAN": {"on_each_member's_sign": {"agree": 4, "disagree": 0}, "on_each_pair's_order": {"agree": 5, "disagree": 0, "too_close_to_tell": 1}, "mean_difference": -2.75, "mean_absolute_difference_as_percent_of_the_mean_size": 4.2, "mean_absolute_difference_in_changes_between_members_as_percent_of_their_mean_size": 4.6}, "LDA against r²SCAN": {"on_each_member's_sign": {"agree": 4, "disagree": 0}, "on_each_pair's_order": {"agree": 5, "disagree": 0, "too_close_to_tell": 1}, "mean_difference": -2.5, "mean_absolute_difference_as_percent_of_the_mean_size": 3.9, "mean_absolute_difference_in_changes_between_members_as_percent_of_their_mean_size": 3.2}}}]}